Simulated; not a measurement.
{"formula": "Ba2PdGe", "space_group": "Amm2", "property": "band gap", "method": {"name": "HSE06, without phonons or spin–orbit coupling", "program": "dft", "known_error": "In our tests HSE06 closed several narrow gaps, of up to 0.3 eV, and an optical one of 0.75 eV. A zero can also be false where the real crystal has a lower symmetry."}, "caution": "The crystal's structure or ground state is in some doubt; see the notes after the results.", "structure": {"cell": {"a": 4.702, "b": 5.046, "c": 10.951}, "sites": [["Ba", "2a", 0, 0, 0], ["Ba", "2b", 0.5, 0, 0.2939], ["Pd", "2a", 0, 0, 0.6912], ["Ge", "2b", 0.5, 0, 0.604]], "relaxed_in": "r²SCAN", "starting_structure": "a calculated one from the Open Quantum Materials Database"}, "values": {"band_gap_eV": 0.0}, "ground_state": {"method": "r²SCAN", "program": "dft", "energy_above_hull_meV_per_atom": 43, "band_gap_eV": 0.0, "magnetic_order": "none"}, "notes_on_the_results": {"notes": ["The remaining notes are on the crystal's structure and ground state.", "Another structure of this formula, one from Alexandria in space group R3m, lies 13 meV per atom below the crystal."]}, "run_times": {"this_property": ["HSE06 single point with band energies (4 atoms, 162 k-points, bands at 13 k-points): 16 s on 16 vCPUs (AMD EPYC)."]}}